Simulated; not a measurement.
{"formula": "MoNi4Rh", "space_group": "C2/m", "property": "relaxed structure and formation energy", "method": {"name": "r²SCAN", "program": "dft", "known_error": "On magnetic metals in our tests, it missed measured formation enthalpies by 0.08 eV per atom and volumes by 2% on average. Its competing phases and elements may have used any of our builds. Put on one zero, their energies agreed within 0.13 meV per atom in nine of ten, but about one magnetic run in fifty ended in another state."}, "notes": ["A learned potential took the relaxation's first steps, and DFT finished it. No distortion of lower symmetry was looked for, except any that an order of spins or orbitals brings, so the crystal may be unstable against one.", "The hull is built from a list of measured and predicted phases of these elements, in the same method. Most of those were relaxed by a learned potential and then loosely by DFT, which in a few left the potential's cell as it was.", "In our tests the cohesive energies of 22 transition metals missed by 0.4 eV per atom on average, and a compound carries its elements' errors in proportion.", "The states at the Fermi level are averaged over about 0.1 eV.", "A label such as Ni1 counts that element's sites, in the structure's order.", "The formation energy is relative to bcc Mo, ferromagnetic fcc Ni and fcc Rh.", "Our list of phases has no other structure of this formula, so none was compared."], "caution": "Some of these results are doubtful; see the notes after them.", "values": {"formation_energy_eV_per_atom": -0.002, "energy_above_hull_meV_per_atom": 86, "cohesive_energy_eV_per_atom": 4.95, "band_gap_eV": 0.0, "states_at_fermi_level_per_eV_per_atom": 0.93, "unenhanced_sommerfeld_coefficient_mJ_per_K2_per_mol_of_atoms": 2.19, "density_g_per_cm3": 10.14, "volume_Å3_per_atom": 11.83, "magnetic_order": "ferromagnetic", "kind_of_order_is_decided_in_this_method": true, "net_moment_μB_per_formula_unit": 1.74, "dimensions_of_bonding": 3, "is_polar": false, "nearest_neighbours_Å": {"Mo–Ni": 2.53, "Ni–Rh": 2.53}, "neighbours": {"Mo": "10 Ni (2 at 2.53, 4 at 2.56 and 4 at 2.57 Å) and 2 Rh at 2.57 Å [cuboctahedron]", "Ni1": "3 Mo (1 at 2.53 and 2 at 2.57 Å), 7 Ni (4 at 2.55, 1 at 2.56 and 2 at 2.57 Å) and 2 Rh at 2.56 Å [cuboctahedron]", "Ni2": "3 Rh (1 at 2.53 and 2 at 2.56 Å), 7 Ni (5 at 2.55 and 2 at 2.57 Å) and 2 Mo at 2.56 Å [cuboctahedron]", "Rh": "10 Ni (2 at 2.53 and 8 at 2.56 Å) and 2 Mo at 2.57 Å [cuboctahedron]"}, "lowest_mixture_of_other_formulas": [{"formula": "MoNi2Rh", "space_group": "Pnma", "share_of_atoms": 0.667, "formation_energy_eV_per_atom": -0.133, "structure_is_by_analogy": true}, {"formula": "Ni", "share_of_atoms": 0.333}], "energy_above_that_mixture_meV_per_atom": 86}, "structure": {"cell": {"a": 4.446, "b": 7.623, "c": 4.439, "beta": 109.33}, "sites": [["Mo", "2a", 0, 0, 0], ["Ni", "4g", 0, 0.3318, 0], ["Ni", "4h", 0, 0.1676, 0.5], ["Rh", "2d", 0, 0.5, 0.5]], "relaxed_in": "r²SCAN", "before_relaxation": {"source": "a calculated one from the Alexandria database", "space_group": "C2/m", "cell": {"a": 4.497, "b": 7.716, "c": 4.477, "beta": 109.1}, "sites": [["Mo", "2a", 0, 0, 0], ["Ni", "4g", 0, 0.332, 0], ["Ni", "4h", 0, 0.1675, 0.5], ["Rh", "2d", 0, 0.5, 0.5]]}}, "notes_on_the_results": {"notes": ["DFT often gives a metal weak moments that the real one lacks, so this one's may not be real."]}, "run_times": {"relaxation_and_ground_state": ["The learned potential PET-OMat, first guess at the structure, which DFT may not use (6 atoms): 7 s on 4 vCPUs (AMD EPYC).", "r²SCAN single point, 8 runs (6 atoms): from 16 s (5×5×5 k-mesh, spin-polarised) to 66 s (8×8×8 k-mesh, spin-polarised, light settings) on 4 vCPUs (Intel Xeon), summing to 4.7 min.", "r²SCAN single point, 16 runs (spin-polarised): from 23 s (12 atoms, 256 k-points, light settings) to 72 s (12 atoms, 726 k-points) on 16 vCPUs (Intel Xeon), summing to 11 min.", "r²SCAN relaxation, 3 runs (6 atoms, spin-polarised): from 22 s (525 k-points, 6 steps) to 46 s (1,452 k-points, 4 steps) on 16 vCPUs (Intel Xeon), summing to 1.8 min.", "r²SCAN single point, 7 runs (12 atoms, 256 k-points, spin-polarised, light settings): 41 s to 2.2 min each on 16 vCPUs, summing to 10 min.", "r²SCAN single point with band energies, 2 runs (6 atoms, 1,452 k-points, bands at 470 k-points, spin-polarised): 29 to 41 s each on 16 vCPUs (Intel Xeon).", "Together these used 6.7 vCPU-hours."]}}